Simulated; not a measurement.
{"formula": "Pb9O4Br10", "space_group": "P4/n", "property": "Bader charges", "method": {"name": "r²SCAN+rVV10, with Bader's analysis of the density", "program": "our DFT code", "known_error": "In our tests on over 100 crystals, our DFT code's and VASP's mean charges of an element differed by 0.01 e in the median, and by about 0.3 e at most, in perchlorates, where our DFT code's match a calculation with all the electrons."}, "notes": ["Sites are numbered by element in the order of the structure's list, and are given only where an element's atoms differ by 0.05 e or more.", "A Bader charge is not an oxidation state: in a salt it's usually smaller, and in an alloy it also counts how the atoms share the space.", "Our own script averages the atoms' charges, and gives any maximum of the density on a bond between two like atoms of a non-metal or metalloid to those atoms.", "The values leave out spin–orbit coupling.", "The remaining notes are on the crystal's structure and ground state.", "The gap in r²SCAN+rVV10 is typically 20 to 30% too narrow, by our tests.", "With spin–orbit coupling a gap in r²SCAN+rVV10 is usually too narrow, so it needn't be nearer the real one than the gap without."], "caution": "The crystal's structure or ground state is in some doubt; see the notes after the results.", "values": {"mean_charges_e": {"Pb": 1.27, "O": -1.24, "Br": -0.65}, "charges_of_unlike_sites_e": {"Pb1": 1.2, "Pb2": 1.25, "Pb3": 1.3, "Br1": -0.7, "Br2": -0.59, "Br3": -0.67, "Br4": -0.63}, "mean_basin_volumes_Å3": {"Pb": 25.4, "O": 13.1, "Br": 34.4}}, "structure": {"origin_choice": 2, "cell": {"a": 12.263, "c": 8.308}, "sites": [["Pb", "2c", 0.25, 0.25, 0.2173], ["Pb", "8g", 0.0081, 0.6778, 0.1881], ["Pb", "8g", 0.1093, 0.6977, 0.6462], ["O", "8g", 0.1403, 0.7063, 0.3739], ["Br", "2a", 0.25, 0.75, 0], ["Br", "2c", 0.25, 0.25, 0.8821], ["Br", "8g", 0.0421, 0.1228, 0.1253], ["Br", "8g", 0.0657, 0.1283, 0.5806]], "relaxed_in": "r²SCAN+rVV10", "starting_structure": "a calculated one from the Materials Project"}, "ground_state": {"method": "r²SCAN+rVV10", "program": "our DFT code", "energy_above_hull_meV_per_atom": 0, "magnetic_order": "none"}, "notes_on_the_results": {"notes": ["The remaining notes are on the crystal's structure and ground state.", "The ground state's band edges weren't searched for again with spin–orbit coupling, so its gap with that may be too wide."]}, "run_times": {"this_property": ["Our DFT code, r²SCAN+rVV10 single point with Bader charges (46 atoms, 45 k-points): 35 s on 16 vCPUs (AMD EPYC)."]}}